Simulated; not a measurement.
{"material": "amorphous Ba₀.₇B₀.₃O₁.₁₅ on 4H-SiC", "family": "amorphous insulators on GaN and silicon carbide", "design": {"channel": "4H-SiC", "host": "Ba", "guest": "B", "share": 0.3, "nitrogen": 0}, "what": "one cell of amorphous Ba₀.₇B₀.₃O₁.₁₅", "formula": "Ba33B14O54", "method": "Quenched from the melt with the learned potential PET-MAD, which also gave the vibrations, and relaxed with its cell in r²SCAN (our DFT code). The gap with vibrations is from one snapshot, so its difference from the gap at rest is noisy. A gap is at Γ. It passes over one filled level for every 20 anions, and up to as many empty ones that are spread over fewer than ten atoms. The optical permittivity is from r²SCAN in VASP.", "check_against_measurements": {"summary": "Barriers for holes were compared with 18 photoemission values from three groups, mostly of simple oxides on GaN. A change of insulator within one group's values was 0.63 eV off, against 1.03 eV for predicting no change, but among the metal oxides alone it was hardly better than predicting no change. Barriers for electrons failed the same check (1.6 eV off, no better than no change), and oxynitrides, the interface's own dipole and the other properties are unchecked.", "properties": {"barrier for holes": {"bar": "missed, with an error in a change of 0.63 eV, where 0.5 was allowed and predicting no change gives 1.03", "least_change_taken_as_resolved": "0.65 eV"}}, "failed": {"barrier for electrons": "an error in a change of 1.63 eV, against a bar of 0.50 and 1.60 for predicting no change"}}, "known_limit": "Against 12 measured cases on GaN and SiC, ten of this method's conduction edges were within about 0.8 eV, as often high as low. MgO's was about 3 eV too low, and that of an oxide of Al and Ti 1.5 eV too high. So a change in the barrier for electrons between insulators was no better than predicting none.", "caveats": ["By our own rule, a cell is partly crystallised if its cations' strongest Bragg peak is over half a perfect crystal's. Glassy ones have 0.15 to 0.4 of it, and some lie between.", "The hybrid's gaps of these glasses can miss those of real films by about 2 eV either way. Silica's is 9.9 eV against a measured 8.9 (Afanas'ev and Stesmans, 2000), and MgO's barriers on GaN are 2.3 eV for holes and 0.1 for electrons, against a measured 1.2 and 2.8 (Supardan and colleagues, 2019)."], "quench_ps": 13.8, "partly_crystallised": false, "density_g_cm3": 4.587, "optical_permittivity_zz": 3.058, "gap_ev": {"r2scan": 3.066, "hse06": 4.032, "dielectric_dependent_pbe0": 5.408, "dielectric_dependent_pbe0_with_vibrations": 5.245}, "cations": {"B": {"anions_around": 3.0, "median_bond_angstrom": 1.389}, "Ba": {"anions_around": 5.909, "median_bond_angstrom": 2.717}}, "largest_force_left_ev_angstrom": 0.057, "structure_from_learned_potential": {"lattice_angstrom": [[12.622, 0.0, 0.0], [0.0, 12.622, 0.0], [0.0, 0.0, 12.622]], "sites_fractional": [["O", 0.3297, 0.5789, 0.6054], ["B", 0.9448, 0.251, 0.0429], ["Ba", 0.2015, 0.4612, 0.7373], ["B", 0.2666, 0.9576, 0.1149], ["Ba", 0.3973, 0.0052, 0.3664], ["O", 0.8086, 0.8398, 0.515], ["Ba", 0.4595, 0.1205, 0.0997], ["B", 0.3915, 0.9761, 0.6087], ["B", 0.86, 0.1234, 0.4454], ["Ba", 0.5475, 0.8584, 0.1041], ["O", 0.3861, 0.2853, 0.1925], ["O", 0.6233, 0.4626, 0.5285], ["Ba", 0.755, 0.0711, 0.1667], ["Ba", 0.8929, 0.3255, 0.2915], ["O", 0.3293, 0.8686, 0.0982], ["O", 0.251, 0.3544, 0.8936], ["O", 0.3702, 0.7754, 0.7463], ["O", 0.3812, 0.4725, 0.1955], ["Ba", 0.9081, 0.5078, 0.8295], ["O", 0.5072, 0.8176, 0.8709], ["Ba", 0.6675, 0.9469, 0.443], ["B", 0.4704, 0.7584, 0.7856], ["O", 0.5708, 0.3527, 0.8249], ["O", 0.7713, 0.9304, 0.8552], ["O", 0.5363, 0.6873, 0.7325], ["Ba", 0.9044, 0.8579, 0.6827], ["O", 0.8113, 0.5182, 0.254], ["Ba", 0.1022, 0.5719, 0.3404], ["O", 0.9963, 0.8983, 0.1729], ["Ba", 0.6194, 0.5145, 0.3333], ["O", 0.9972, 0.3373, 0.0017], ["O", 0.1009, 0.808, 0.8432], ["Ba", 0.1837, 0.4203, 0.0826], ["O", 0.3174, 0.9197, 0.5482], ["Ba", 0.5739, 0.0174, 0.7897], ["O", 0.7543, 0.8512, 0.0275], ["O", 0.9103, 0.6641, 0.3244], ["B", 0.2809, 0.5557, 0.5109], ["Ba", 0.0726, 0.0725, 0.1954], ["Ba", 0.7734, 0.635, 0.5361], ["O", 0.5477, 0.3865, 0.1854], ["Ba", 0.2823, 0.3473, 0.3602], ["Ba", 0.355, 0.6695, 0.2224], ["O", 0.6379, 0.211, 0.7165], ["Ba", 0.1872, 0.7533, 0.6547], ["O", 0.0056, 0.059, 0.7575], ["B", 0.728, 0.9312, 0.9567], ["O", 0.0888, 0.6243, 0.7947], ["O", 0.1872, 0.9815, 0.0425], ["B", 0.8749, 0.561, 0.3315], ["O", 0.6571, 0.0076, 0.9879], ["O", 0.1948, 0.4874, 0.5117], ["Ba", 0.9727, 0.9616, 0.9325], ["O", 0.062, 0.8675, 0.5533], ["O", 0.9831, 0.148, 0.023], ["O", 0.6285, 0.2263, 0.136], ["O", 0.6617, 0.3003, 0.3102], ["O", 0.4011, 0.301, 0.5824], ["O", 0.9453, 0.1846, 0.4796], ["B", 0.4352, 0.3807, 0.1866], ["O", 0.9858, 0.6926, 0.9408], ["O", 0.1728, 0.6106, 0.1617], ["O", 0.2791, 0.0217, 0.2026], ["Ba", 0.3122, 0.9244, 0.8762], ["O", 0.4279, 0.0817, 0.9136], ["Ba", 0.6037, 0.2624, 0.5132], ["Ba", 0.9552, 0.8616, 0.3838], ["Ba", 0.0413, 0.3535, 0.5318], ["Ba", 0.7015, 0.712, 0.8563], ["O", 0.7681, 0.124, 0.5061], ["B", 0.057, 0.7071, 0.859], ["Ba", 0.8428, 0.6795, 0.1105], ["O", 0.4672, 0.811, 0.3398], ["B", 0.6559, 0.297, 0.7835], ["O", 0.5757, 0.0029, 0.245], ["B", 0.3085, 0.2431, 0.5698], ["O", 0.5751, 0.6984, 0.2322], ["O", 0.3107, 0.6036, 0.4173], ["B", 0.6147, 0.2962, 0.2145], ["Ba", 0.5076, 0.4874, 0.6773], ["O", 0.7629, 0.5645, 0.9759], ["Ba", 0.7036, 0.3816, 0.0018], ["O", 0.8656, 0.0673, 0.3509], ["Ba", 0.1197, 0.7776, 0.0746], ["O", 0.1008, 0.3729, 0.2873], ["O", 0.0071, 0.3551, 0.7198], ["O", 0.8305, 0.6634, 0.7147], ["O", 0.2259, 0.2535, 0.6426], ["Ba", 0.0952, 0.2272, 0.8538], ["O", 0.2938, 0.1795, 0.4802], ["O", 0.6127, 0.7191, 0.4177], ["O", 0.8564, 0.2604, 0.106], ["Ba", 0.3927, 0.2371, 0.7994], ["Ba", 0.151, 0.0497, 0.595], ["B", 0.5546, 0.7453, 0.3293], ["O", 0.9084, 0.4985, 0.416], ["O", 0.4974, 0.9706, 0.5758], ["Ba", 0.4453, 0.7479, 0.5436], ["O", 0.7581, 0.3258, 0.8098], ["O", 0.3589, 0.033, 0.6952], ["Ba", 0.8576, 0.1872, 0.6924]]}, "structure_after_r2scan": {"lattice_angstrom": [[12.91, -0.048, 0.406], [-0.048, 12.634, 0.024], [0.406, 0.024, 12.326]], "sites_fractional": [["O", 0.3362, 0.5687, 0.5978], ["B", 0.9374, 0.2244, 0.0585], ["Ba", 0.2039, 0.4505, 0.7369], ["B", 0.263, 0.96, 0.1274], ["Ba", 0.3922, 0.9955, 0.3631], ["O", 0.8034, 0.8445, 0.5171], ["Ba", 0.4434, 0.1412, 0.1043], ["B", 0.3946, 0.9714, 0.6118], ["B", 0.8536, 0.1301, 0.4391], ["Ba", 0.5413, 0.8747, 0.0958], ["O", 0.3739, 0.3323, 0.1757], ["O", 0.6206, 0.4616, 0.5255], ["Ba", 0.7441, 0.0872, 0.1544], ["Ba", 0.9116, 0.329, 0.2761], ["O", 0.3245, 0.87, 0.1235], ["O", 0.2429, 0.3393, 0.8994], ["O", 0.3757, 0.7634, 0.7467], ["O", 0.4204, 0.4841, 0.2773], ["Ba", 0.9123, 0.5248, 0.8255], ["O", 0.5035, 0.8099, 0.8723], ["Ba", 0.667, 0.9462, 0.4379], ["B", 0.4731, 0.7517, 0.7835], ["O", 0.5657, 0.3492, 0.8246], ["O", 0.7719, 0.9402, 0.834], ["O", 0.5443, 0.6863, 0.7254], ["Ba", 0.9106, 0.8558, 0.675], ["O", 0.8257, 0.5167, 0.2489], ["Ba", 0.1015, 0.58, 0.3471], ["O", 0.9908, 0.8873, 0.1622], ["Ba", 0.6277, 0.5139, 0.3269], ["O", 0.0308, 0.2719, 0.0808], ["O", 0.117, 0.8072, 0.8438], ["Ba", 0.1927, 0.4035, 0.0935], ["O", 0.3208, 0.9138, 0.5579], ["Ba", 0.5695, 0.0108, 0.7834], ["O", 0.7605, 0.8666, 0.0139], ["O", 0.9093, 0.6658, 0.3266], ["B", 0.2727, 0.5671, 0.5132], ["Ba", 0.0633, 0.0715, 0.1867], ["Ba", 0.7647, 0.6394, 0.5355], ["O", 0.5515, 0.3958, 0.1726], ["Ba", 0.2826, 0.3471, 0.3779], ["Ba", 0.3627, 0.6716, 0.2301], ["O", 0.627, 0.2022, 0.7156], ["Ba", 0.1945, 0.7556, 0.641], ["O", 0.009, 0.0538, 0.751], ["B", 0.7303, 0.9432, 0.9409], ["O", 0.0945, 0.6262, 0.7889], ["O", 0.1904, 0.9729, 0.05], ["B", 0.8782, 0.5611, 0.3311], ["O", 0.6575, 0.0155, 0.9753], ["O", 0.1925, 0.4926, 0.5136], ["Ba", 0.9646, 0.9367, 0.9371], ["O", 0.067, 0.8665, 0.5363], ["O", 0.9414, 0.1209, 0.0207], ["O", 0.6188, 0.2322, 0.1188], ["O", 0.6484, 0.2977, 0.2991], ["O", 0.4016, 0.2972, 0.5926], ["O", 0.93, 0.1964, 0.4773], ["B", 0.4447, 0.4047, 0.2062], ["O", 0.9908, 0.6984, 0.9414], ["O", 0.1951, 0.6024, 0.1652], ["O", 0.2687, 0.0354, 0.2082], ["Ba", 0.3137, 0.9147, 0.8803], ["O", 0.4285, 0.0687, 0.9259], ["Ba", 0.5996, 0.2585, 0.51], ["Ba", 0.9508, 0.8648, 0.3752], ["Ba", 0.0192, 0.3658, 0.5348], ["Ba", 0.6977, 0.7177, 0.8544], ["O", 0.7619, 0.1184, 0.5033], ["B", 0.0668, 0.7092, 0.8572], ["Ba", 0.8259, 0.6926, 0.1173], ["O", 0.4835, 0.8089, 0.3286], ["B", 0.6474, 0.2911, 0.7774], ["O", 0.558, 0.0198, 0.2361], ["B", 0.3156, 0.2333, 0.5784], ["O", 0.6026, 0.7093, 0.2125], ["O", 0.2808, 0.6458, 0.4345], ["B", 0.6084, 0.3006, 0.2013], ["Ba", 0.5018, 0.4847, 0.6802], ["O", 0.7629, 0.5742, 0.9717], ["Ba", 0.6991, 0.3869, 0.9885], ["O", 0.8685, 0.0801, 0.339], ["Ba", 0.1265, 0.7679, 0.0782], ["O", 0.1059, 0.3791, 0.3098], ["O", 0.0179, 0.3603, 0.7359], ["O", 0.836, 0.6653, 0.712], ["O", 0.2304, 0.2384, 0.653], ["Ba", 0.0863, 0.2164, 0.8532], ["O", 0.3106, 0.1719, 0.4846], ["O", 0.6238, 0.721, 0.4049], ["O", 0.8448, 0.272, 0.0853], ["Ba", 0.3906, 0.2271, 0.807], ["Ba", 0.1537, 0.0458, 0.5933], ["B", 0.5725, 0.748, 0.3139], ["O", 0.9037, 0.4993, 0.4191], ["O", 0.4978, 0.9647, 0.5699], ["Ba", 0.4523, 0.7425, 0.5392], ["O", 0.7489, 0.3195, 0.7933], ["O", 0.3655, 0.0296, 0.7017], ["Ba", 0.8427, 0.1609, 0.6989]]}, "run_times": ["r²SCAN and HSE06 on the channel's crystal in our DFT code (8 atoms): 8 s on 16 vCPUs (Intel Xeon).", "melt, quench and vibrations of the glass with PET-MAD, 6 runs (101 atoms): 914 to 1,956 s each on 4 vCPUs (AMD EPYC, Intel Xeon).", "r²SCAN relaxation of the glass in our DFT code, 6 runs (101 atoms): 551 to 1,514 s each on 16 vCPUs (Intel Xeon).", "levels of the glass in our DFT code, once with HSE06 and twice with dielectric-dependent PBE0, 6 runs (101 atoms): 337 to 526 s each on 16 vCPUs (Intel Xeon).", "melt and quench of the insulator on the channel with PET-MAD, 10 runs (266 atoms): 547 to 7,737 s each on 16 vCPUs (AMD EPYC, Intel Xeon).", "r²SCAN relaxation of the stack in our DFT code, 10 runs (362 atoms): 236 to 728 s each on 16 vCPUs (Intel Xeon)."]}